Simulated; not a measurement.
{"formula": "Y3Mg3PdZn2", "space_group": "P-62m", "property": "orbital make-up of the electronic states", "method": {"name": "r²SCAN, with Löwdin's projections of the states", "program": "our DFT code", "known_error": "In our tests on 61 crystals, our DFT code and VASP agreed within 0.05 eV on a centre and 1 point on a share nine times in ten, but another choice of orbitals often changes a share by 10 to 60% of itself, and typically moves a centre by 0.1 eV, or by 0.3 for an early metal's d and 0.7 for a metal's p."}, "notes": ["Our DFT code projects the states on free atoms' orbitals, made orthogonal by Löwdin's method, and our own script averages over energy, so counts and shares are approximate.", "A shell's centre is the mean energy of the middle 80% of its filled states, over all its element's atoms, and its marks are the means around their 10% and 90% points. Its count includes its share of the bonds, so a formally empty shell has one too.", "In our tests against measurement (in arXiv:1505.05245 and arXiv:2007.11150), r²SCAN put the d states of Zn and Cd 1.6 to 3.2 eV too high.", "Energies are from the Fermi level, and states are counted down to −12 eV, or −17 for Y 4d and Zn 3d. A shell may have gaps between its marks, so its centre is a mean and needn't be a level. Weight in a distant band can pull a mark far out, and the centre too.", "Densities of states are of both spins, and are converged to about 5%, except beside narrow peaks and in dips. Those at the Fermi level are averaged over about 0.1 eV, so beside a steep edge they take in its tail.", "The rest of the states lies in shells that aren't named, such as most elements' outer s, or in no orbital, as between the atoms. Most metals' empty p shells aren't projected on, so their neighbours' counts and shares take in part of that weight.", "The d shell of Y is wide enough to take in part of the neighbours' states, so its weight in the filled states and at the Fermi level can be too high."], "values": {"filled_shells": {"Y 4d": {"electrons_per_atom": 2.4, "centre_eV": -1.43, "lower_mark_eV": -4.1, "upper_mark_eV": -0.1}, "Pd 4d": {"electrons_per_atom": 9.5, "centre_eV": -3.22, "lower_mark_eV": -3.7, "upper_mark_eV": -2.5}, "Zn 3d": {"electrons_per_atom": 9.9, "centre_eV": -7.11, "lower_mark_eV": -7.2, "upper_mark_eV": -7.1}}, "states_at_the_fermi_level_per_eV_per_atom": 1.03, "mean_states_per_eV_per_atom_in_ranges_from_the_fermi_level": {"−1.5 to 0 eV": 0.61, "−0.3 to 0 eV": 1.19, "0 to 0.3 eV": 0.78, "0 to 1.5 eV": 0.56}, "shares_at_the_fermi_level_percent": {"Y 4d": 63, "Pd 4d": 2, "the rest": 35}, "states_at_the_fermi_level_per_eV_per_atom_of_its_element": {"Y 4d": 1.94, "Pd 4d": 0.17, "Zn 3d": 0.018}}, "structure": {"cell": {"a": 7.505, "c": 4.141}, "sites": [["Y", "3f", 0.4094, 0, 0], ["Mg", "3g", 0.7601, 0, 0.5], ["Pd", "1a", 0, 0, 0], ["Zn", "2d", "1/3", "2/3", 0.5]], "relaxed_in": "r²SCAN", "starting_structure": "a calculated one from the Open Quantum Materials Database"}, "ground_state": {"method": "r²SCAN", "program": "our DFT code", "energy_above_hull_meV_per_atom": 13, "magnetic_order": "none"}, "notes_on_the_results": {"notes": ["Within 1.5 eV of the Fermi level the density of states, per eV and atom and averaged over about 0.1 eV, is highest (1.22) at −0.20 eV. It stays above half of that from −0.42 to +0.28 eV. Within 1.5 eV of the Fermi level it is lowest (0.26) at −1.35 eV."]}, "run_times": {"this_property": ["Our DFT code, r²SCAN single point with density of states (9 atoms, 324 k-points, 1,600-point k-mesh for the density of states): 23 s on 16 vCPUs (AMD EPYC)."]}}